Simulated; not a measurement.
{"material": "amorphous Hf₅₀Zr₃₄Al₁₆ oxynitride with 23% N", "nominal_atomic_percent": {"Al": 5.88, "Hf": 18.37, "N": 14.55, "O": 48.71, "Zr": 12.49}, "how_its_cells_were_made": "The learned potential PET-MAD-S 1.6 cooled 6 melts of about 98 atoms (starting temperature 4200 to 4400 K) at 92 to 290 K/ps, with its pressure corrected to DFT's, to 45% of their starting temperature, and then to 300 K in a few ps. VASP, in r²SCAN+rVV10 without spin, then relaxed each glass's atoms and volume at 0 K. Springs kept the hot anions from pairing. So fast a quench leaves more disorder than a real glass has, and the composition may really crystallise or unmix.", "cell": "Number 3 of 6. One cell's values scatter about the glass's.", "atoms_in_the_cell": {"Al": 5, "Hf": 19, "N": 15, "O": 49, "Zr": 13}, "structure": {"method": "A learned potential's quench, last relaxed in r²SCAN+rVV10 by our DFT code.", "cubic_cell_side_angstrom": 10.826, "positions_angstrom": {"Al": [[7.09, 8.53, 6.91], [9.08, 10.44, 2.85], [5.72, 10.18, 9.12], [2.07, 2.64, 3.37], [7.5, 3.98, 4.55]], "Hf": [[0.43, 5.36, 7.1], [5.58, 0.96, 3.23], [8.16, 2.13, 1.58], [1.37, 7.66, 10.18], [9.04, 9.9, 9.95], [3.7, 6.36, 1.22], [6.63, 8.78, 3.97], [0.31, 1.68, 0.41], [6.07, 6.73, 9.57], [6.31, 2.23, 6.61], [2.46, 4.05, 9.51], [4.24, 9.81, 6.06], [6.11, 3.63, 10.32], [2.5, 2.07, 6.15], [9.8, 4.62, 2.83], [1.59, 8.3, 6.85], [10.27, 2.37, 4.88], [2.45, 0.14, 8.88], [6.38, 9.4, 0.93]], "N": [[0.59, 3.38, 9.97], [5.58, 5.58, 0.43], [5.46, 7.95, 2.23], [8.02, 8.33, 0.41], [0.63, 3.86, 3.66], [3.92, 2.11, 2.95], [10.2, 0.76, 9.48], [8.62, 2.92, 3.42], [0.95, 6.6, 5.6], [7.27, 10.5, 2.64], [2.87, 3.62, 4.97], [8.66, 5.59, 1.3], [8.16, 8.82, 5.42], [1.36, 1.35, 4.57], [4.95, 10.12, 4.18]], "O": [[1.97, 2.01, 8.17], [10.74, 6.31, 0.01], [4.05, 3.05, 10.4], [1.78, 2.33, 1.64], [2.9, 8.18, 0.59], [6.12, 2.28, 1.28], [10.7, 6.5, 3.09], [2.01, 0.64, 10.75], [3.56, 7.97, 7.0], [8.02, 3.06, 10.6], [2.46, 10.52, 6.83], [7.56, 5.27, 9.43], [6.21, 4.7, 6.07], [8.1, 7.56, 3.14], [4.46, 1.27, 6.35], [9.96, 3.25, 1.22], [9.65, 4.28, 8.31], [1.96, 10.29, 2.46], [5.47, 8.62, 9.98], [3.92, 5.87, 4.86], [7.09, 10.71, 10.16], [8.51, 9.26, 8.11], [5.82, 9.68, 7.46], [2.66, 7.18, 2.85], [4.32, 0.32, 9.36], [2.51, 5.77, 10.53], [4.73, 5.76, 8.55], [10.2, 9.09, 2.97], [5.68, 7.99, 5.6], [10.82, 9.14, 5.85], [7.5, 0.72, 6.59], [10.38, 1.12, 6.62], [9.68, 0.38, 4.33], [6.27, 3.07, 8.4], [6.38, 4.89, 3.38], [2.57, 9.08, 4.76], [4.67, 10.67, 1.51], [8.25, 3.29, 6.13], [0.42, 3.39, 6.4], [9.54, 0.6, 1.4], [9.33, 6.31, 6.72], [2.27, 4.71, 7.73], [1.64, 9.16, 8.81], [6.81, 6.94, 7.61], [0.9, 6.93, 8.29], [8.74, 5.37, 4.47], [6.13, 2.54, 4.52], [10.64, 8.86, 0.01], [3.36, 4.78, 2.42]], "Zr": [[4.55, 3.96, 3.88], [9.14, 10.39, 6.43], [9.69, 7.56, 1.41], [3.47, 9.06, 2.75], [9.64, 7.26, 4.82], [7.91, 5.04, 7.37], [6.87, 6.23, 2.02], [1.92, 5.62, 4.05], [3.6, 1.53, 0.96], [0.92, 10.21, 4.14], [10.62, 2.36, 8.24], [4.8, 6.34, 6.54], [9.54, 4.63, 10.46]]}}, "density": {"method": "The volume that VASP's r²SCAN+rVV10 gave after the learned potential's quench.", "known_error": "It was 4% from the measured density (root mean square) in 45 oxide glasses and dense films.", "g_per_cm3": 7.47}, "thermal_conductivity": {"method": "Calculated by the harmonic theory of Allen and Feldman, in r²SCAN+rVV10 without spin, by our plane-wave PAW DFT code. That relaxed the cell's atoms again at its volume, to 0.003 eV/Å, and found its force constants by perturbation theory, at 500 eV and Γ. They were interpolated to 4×4×4 wavevectors, with the long-ranged forces of the Born charges. A mode's diffusivity sums its couplings to the others by the heat flux, and we gave that sum's delta function a Gaussian's standard deviation of 1.2 meV, which is four spacings of the lower half of the modes. The modes have Bose–Einstein statistics, and the structure is frozen at every temperature. Anharmonicity, the long free paths of sound waves, any electrons' heat and a film's interfaces are left out.", "known_error": "It usually reads low, and it failed its check on films. For about 55 bulk oxide glasses at room temperature, it gave a median 0.8 of the measured value, and 0.65 to 1.1 for eight in ten. About a quarter of those were measured as diffusivities, which we multiplied by our own heat capacities. For 19 oxide and nitride films the median was 0.8 too, but that range was 0.5 to 1.6, and it predicted the changes between one laboratory's films no better than assuming none. In–Zn and In–Ga–Zn oxides read 0.45 to 0.75, and no oxide of Hf or Zr could be checked. Other temperatures are nearly unchecked, and the cold values can be much lower still, as Si₃N₄'s was at 100 K.", "at_300_k_w_per_m_k": 0.842, "along_x_y_and_z_at_300_k_w_per_m_k": [0.839, 0.824, 0.862], "by_temperature_w_per_m_k": {"100 K": 0.405, "150 K": 0.565, "200 K": 0.687, "250 K": 0.777, "300 K": 0.842, "400 K": 0.924, "500 K": 0.97, "600 K": 0.997}}, "dielectric_response": {"method": "Perturbation theory in r²SCAN+rVV10 by our DFT code, on a shifted 2×2×2 mesh, with the ions' part from the harmonic modes at Γ. One soft mode can dominate that part in a cell.", "known_error": "These weren't themselves checked against measurements. In 356 oxide cells both constants were a median 2% above those of a method in VASP, whose static constant erred by about 25% against measured oxides. That one was 1.6 to 1.8 times too high for five of nine films with much La or Zr, and only 0.4 to 0.6 of the four highest measured constants, those of Nb₂O₅, SrTa₂O₆, LaLuO₃ and a bismuth borate.", "electronic_dielectric_constant": 5.01, "static_dielectric_constant": 21.7, "mean_born_charges_e": {"Al": 2.97, "Hf": 4.84, "N": -3.21, "O": -2.55, "Zr": 5.08}}, "notes_on_the_results": {"remarks": ["1 of the 6 melts showed Bragg peaks at first, and ended amorphous only when cooled again, faster."]}, "run_times": ["r²SCAN+rVV10 relaxation, perturbation theory with a field and Allen–Feldman sums in our DFT code (101 atoms): 1,019 s on 16 vCPUs (AMD EPYC)."]}